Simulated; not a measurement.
{"formula": "MgAu2F8", "space_group": "C2/m", "property": "one free layer's structure and bands, and the energy to peel it off the crystal", "method": {"name": "r²SCAN+rVV10, with HSE06 for the gap that is marked so", "program": "dft", "known_error": "In our tests its exfoliation energies lay within the wide scatter of measurements for three crystals and 35% under the one measurement for a fourth, the gaps of 11 monolayers were on average a fifth narrower than tunnelling spectra give on a substrate (which itself narrows them), and the ionisation energies of three dichalcogenides were within 0.15 eV of the usual values on a substrate, so that with the narrow gaps their affinities came out 0.4 to 0.6 eV too large, while wide-gap BN's ionisation energy was 1.5 eV too small. Those tests were all without HSE06."}, "notes": ["Here k is in the reciprocal vectors of the layer's cell.", "The layer's other figures leave out spin–orbit coupling.", "The shortest contact between the crystal's layers is F–F.", "The layer was relaxed with about 14 Å of vacuum between its images, keeping its symmetry, and wasn't tested for distortions or unstable vibrations. Its cell is converged to about 0.3% by its stress, with any steps made between relaxations in fixed cells.", "The space group and the ground state are the bulk crystal's, as are the sizes of the errors in the later notes, though their warnings about the method hold for the layer too.", "The remaining notes are on the crystal's structure and ground state.", "In our tests on compounds of Rh, Ir, Pd, Pt or Au with oxygen or a halogen, the gap in r²SCAN+rVV10 was typically 30 to 50% narrower than HSE06's, which may itself be too wide."], "caution": "Some of these results are doubtful; see the notes after them.", "structure": {"free_layer": {"layer_group_in_its_standard_setting": "c2/m11", "cell": {"a": 5.496, "b": 5.496, "gamma": 108.05}, "columns": ["element", "x", "y", "height_Å"], "atoms": [["Mg", 0.0, 0.0, 0.0], ["Au", 0.61, 0.39, -1.296], ["Au", 0.39, 0.61, 1.296], ["F", 0.3971, 0.6029, -1.453], ["F", 0.8291, 0.1709, -1.229], ["F", 0.3069, 0.0943, -1.223], ["F", 0.9057, 0.6931, -1.223], ["F", 0.0943, 0.3069, 1.223], ["F", 0.6931, 0.9057, 1.223], ["F", 0.1709, 0.8291, 1.229], ["F", 0.6029, 0.3971, 1.453]], "relaxed_in": "r²SCAN+rVV10"}, "bulk_crystal": {"cell": {"a": 8.841, "b": 6.432, "c": 5.321, "beta": 102.71}, "sites": [["Mg", "2a", 0, 0, 0], ["Au", "4i", 0.3515, 0, 0.7438], ["F", "4i", 0.1317, 0, 0.7485], ["F", "4i", 0.4323, 0, 0.2565], ["F", "8j", 0.1427, 0.1983, 0.2373]], "relaxed_in": "r²SCAN+rVV10", "starting_structure": "a calculated one from the Alexandria database"}}, "values": {"exfoliation_energy_meV_per_Å2": 23.6, "exfoliation_energy_meV_per_atom": 61, "layer_band_gap_eV": 2.46, "layer_gap_is_direct": true, "layer_valence_top_at": "k = (0.5, −0.5)", "layer_conduction_bottom_at": "k = (0.5, −0.5)", "layer_band_gap_hse06_eV": 4.16, "layer_band_gap_with_spin_orbit_eV": 2.39, "layer_ionisation_energy_eV": 8.45, "layer_electron_affinity_eV": 5.98, "layer_magnetic_order": "none", "layer_thickness_between_outermost_nuclei_Å": 2.91, "layer_strain_when_freed_percent": {"least": 0.4, "greatest": 0.6}, "layer_spacing_in_the_crystal_Å": 5.19, "shortest_contact_between_layers_Å": 2.6}, "ground_state": {"method": "r²SCAN+rVV10", "program": "dft", "energy_above_hull_meV_per_atom": 21, "magnetic_order": "none"}, "notes_on_the_results": {"notes": ["Where the edges lie is less sure than the gap, since other valleys may come close.", "In HSE06, by the DFT code, at the same positions and without spin–orbit coupling, the layer's gap is 4.16 eV, direct or nearly so. The crystal's gap in HSE06 is 3.68 eV.", "In the DFT code's r²SCAN+rVV10, the layer's gap is 2.39 eV with spin–orbit coupling and 2.46 eV without.", "The remaining notes are on the crystal's structure and ground state.", "The crystal lies 21 meV per atom above another structure of this formula, a measured one (COD 1510402) in space group P2_1/c."]}, "run_times": {"this_property": ["r²SCAN+rVV10 single point, 6 runs (11 atoms): from 9 s (25 k-points, cell with vacuum) to 11 s (16 k-points, cell with vacuum) on 4 vCPUs (AMD EPYC), summing to 61 s.", "r²SCAN+rVV10 single point, 2 runs (11 atoms, 150 k-points): 6 to 7 s each on 16 vCPUs (AMD EPYC).", "r²SCAN+rVV10 relaxation in a fixed cell, 4 runs (11 atoms, 25 k-points, cell with vacuum): from 7 s (5 steps) to 11 s (7 steps) on 16 vCPUs (AMD EPYC), summing to 34 s.", "r²SCAN+rVV10 single point with band energies, 2 runs (11 atoms, bands at 50 k-points, cell with vacuum): 9 s (24 k-points) and 11 s (25 k-points) on 16 vCPUs (AMD EPYC).", "r²SCAN+rVV10 single point with band energies, 2 runs (11 atoms, bands at 10 k-points, cell with vacuum): 15 s (25 k-points) and 16 s (24 k-points) on 4 vCPUs (AMD EPYC).", "HSE06 single point with band energies (11 atoms, 30 k-points, bands at 2 k-points): 21 s on 32 vCPUs (AMD EPYC).", "HSE06 single point with band energies (11 atoms, 75 k-points, bands at 4 k-points): 14 s on 16 vCPUs (AMD EPYC).", "r²SCAN+rVV10+SOC single point with band energies (11 atoms, 16 k-points, bands at 10 k-points, cell with vacuum): 10 s on 16 vCPUs (AMD EPYC).", "Together these used 42 vCPU-minutes."]}}